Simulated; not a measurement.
{"formula": "SrSbF7", "space_group": "P-1", "property": "lattice thermal conductivity", "of": {"temperature_K": 600}, "method": {"name": "the phonons' Boltzmann equation with three-phonon, four-phonon and isotope scattering, and wave-like tunnelling between branches, on forces from r²SCAN", "program": "The DFT code, phono3py 4.13 and FourPhonon 1.3, with our own scripts for the force constants", "known_error": "In our tests near 300 K, some in PBEsol, crystals that were too anharmonic for this method or had imaginary modes came out at 0.3 to 4 times the measured value."}, "notes": ["The crystal is taken as perfectly ordered, and any mixing of its elements on one kind of site, as in a solid solution, would usually lower the conductivity, and greatly if their masses differ widely.", "An element's sites are numbered in the order in which the structure lists them.", "Wavevectors q are in the reciprocal axes of the conventional cell.", "The values leave out spin–orbit coupling.", "The remaining notes are on the crystal's structure and ground state.", "The gap of a halide in r²SCAN is typically 25 to 35% too narrow, by our tests."], "caution": "Some of these results are doubtful; see the notes after them.", "values": {"conductivity_W_per_m_K": null}, "structure": {"cell": {"a": 4.716, "b": 7.368, "c": 8.068, "alpha": 104.03, "beta": 83.98, "gamma": 98.64}, "sites": [["Sr", "2i", 0.2423, 0.3234, 0.3459], ["Sb", "2i", 0.3296, 0.1828, 0.8203], ["F", "2i", 0.0947, -0.0506, 0.8206], ["F", "2i", 0.1923, 0.1822, 0.6064], ["F", "2i", 0.0365, 0.3173, 0.9388], ["F", "2i", 0.2547, 0.6005, 0.5808], ["F", "2i", 0.4266, 0.5914, 0.1969], ["F", "2i", 0.5377, 0.8074, 0.9631], ["F", "2i", 0.6191, 1.0373, 0.705]], "relaxed_in": "r²SCAN", "starting_structure": "a guess, made by putting other elements into another crystal's structure, and relaxing or resizing it with learned potentials"}, "ground_state": {"method": "r²SCAN", "program": "dft", "energy_above_hull_meV_per_atom": 0, "magnetic_order": "none"}, "notes_on_the_results": {"notes": ["The conductivity isn't settled, since at 600 K the calculated widths of its phonons are on average 15.0% of their frequencies, counting none as over 100%, and we trust this perturbation theory only up to 8%. Without four-phonon scattering, whose calculated rates are unsure once they are so high, the mean width would be 6.5%. The fitted force constants give no imaginary phonon.", "The solution itself came to 0.70 W/(m K), as a mean over directions. That and the figures below may be far off, and count as no values. In our tests, crystals that were too anharmonic mostly came out at 0.4 to 0.9 times their measured conductivities, but CuI at 4 times. The force constants were fitted to the forces in 142 randomly displaced supercells, with Born charges found by perturbation theory with r²SCAN.", "By direction, the solution came to 0.81 W/(m K) along a, 0.62 along b and 0.66 along c, and its principal values are 0.61, 0.66 and 0.83. The lowest lies 9° from b.", "The heat capacity is 2.63 MJ/(m³ K). In displacements as large as classical thermal motion's, the cubic forces are 26% of the harmonic ones. The strongest bonds set that figure, which says little of a loosely held atom. Over all the modes, most of which carry little heat, the phonons' widths are on average 15.0% of their frequencies, and would be 6.5% without four-phonon scattering. Four-phonon collisions make 37% of the scattering of those that carry the heat.", "Half of the heat is carried by phonons below 35 cm⁻¹, and nine tenths below 241, in a spectrum that reaches 709 and whose widest gap runs from 337 to 548. Half is carried by free paths of over 3.0 nm, in modes that hold 0.63% of the heat capacity. Half is carried by phonons that are faster than 2.0 km/s, and half by those that live longer than 1.3 ps. These medians follow whichever modes still carry the heat, so more scattering can raise them.", "By frequency, in steps of 50 cm⁻¹ from zero, the shares of the heat are 66, 12, 7, 5, 1, 3 and 2%, with 5% above 350. By branch, counted from the lowest at each wavevector, the first 6 carry 28, 21, 19, 4, 2 and 1%, and the other 48 together 26%.", "These are the 8 modes with the largest shares of the heat on this mesh of 385 wavevectors, each with its number of equivalent wavevectors, its frequency, speed and lifetime, and their joint share: branch 1 at q = (1/11, 0, 0), ×2, 9 cm⁻¹, 2.6 km/s, 16 ps, 5.2%; branch 3 at q = (1/11, 0, 0), ×2, 27 cm⁻¹, 4.0 km/s, 4.6 ps, 3.4%; branch 3 at q = (0, 1/7, 0), ×2, 26 cm⁻¹, 3.8 km/s, 3.5 ps, 2.5%; branch 2 at q = (0, 1/7, 0), ×2, 14 cm⁻¹, 2.7 km/s, 5.3 ps, 1.9%; branch 2 at q = (0, 0, 1/5), ×2, 20 cm⁻¹, 2.6 km/s, 4.2 ps, 1.8%; branch 1 at q = (0, 0, 1/5), ×2, 10 cm⁻¹, 1.7 km/s, 8.0 ps, 1.5%; branch 3 at q = (1/11, 0, 1/5), ×2, 32 cm⁻¹, 3.6 km/s, 2.3 ps, 1.5%; branch 2 at q = (1/11, 0, 0), ×2, 13 cm⁻¹, 2.1 km/s, 6.9 ps, 1.5%. The modes nearest Γ also stand for the longer waves that the mesh misses, so their shares, and those of the lowest frequencies, depend on the mesh. The four-phonon rates are sampled at random, so the lifetime and share of a mode that is scattered mostly that way can be far off.", "It would be 37% higher without four-phonon scattering, the same with one isotope of each element, and the same by relaxation times, which treat every collision as resisting the flow. Tunnelling between modes gives 61% of it, or 0.43 W/(m K), which is left out of the shares of the heat above. Our own correction for the longest sound waves, which phono3py's mesh samples poorly, gives 6% of the conductivity. In grains of 100 nm, whose walls scatter every phonon, it is 0.68 W/(m K), or 97% as much. That includes 0.43 W/(m K) of tunnelling, which was calculated again with the walls' scattering added to the modes' widths. Of the heat in those grains, tunnelling aside, half is carried below 37 cm⁻¹ and nine tenths below 253, and the lowest three branches carry 65%. With tunnelling, the conductivity within such a grain is 0.79 W/(m K) along a, 0.60 along b and 0.64 along c. Tunnelling isn't calculated again for the mean values without four-phonon scattering and with one isotope of each element, but is held at 0.43 W/(m K).", "By the fitted force constants, the lowest optical mode at Γ is 50 cm⁻¹, moving the atoms mostly along a, with 50% of its kinetic energy on Sb and 47% on F (11% on F7 and 11% on F2); and the lowest mode of the waves that double the cell, at q = (0, 0, 1/2), is 27 cm⁻¹, moving the atoms mostly along a, with 44% of its kinetic energy on Sr, 31% on F and 25% on Sb. Under 40 cm⁻¹ the fit can be off by tens of cm⁻¹, and can hide a weak instability. A mode can be low because its atoms are heavy, so these shares needn't show which atom is held most loosely.", "At 600 K its phonons are strongly damped. Heat then also shifts their frequencies, which is left out, and can change the value by a third or more.", "A separate calculation of its harmonic spectrum, by frozen waves, found no imaginary mode at its own wavevectors.", "The remaining notes are on the crystal's structure and ground state.", "The crystal's relaxation moved far from the starting structure."]}, "run_times": {"this_property": ["Drawing of randomly displaced supercells: 3 s on 4 vCPUs (AMD EPYC).", "r²SCAN single point, 128 runs: from 7 s (72 atoms, 4 k-points) to 22 s (90 atoms, 6 k-points) on 16 vCPUs (AMD EPYC), summing to 25 min.", "r²SCAN single point, 18 runs (54 atoms): from 9 s (4 k-points) to 19 s (6 k-points) on 4 vCPUs (AMD EPYC), summing to 4.3 min.", "r²SCAN DFPT permittivity and Born charges with their ground state (18 atoms, 36 k-points, further k-points of its own for the field's response): 20 s on 16 vCPUs (AMD EPYC).", "phono3py and FourPhonon, phonon Boltzmann transport with three-phonon scattering and randomly sampled four-phonon processes, after a fit of force constants to given forces (18 atoms, 385 three-phonon q-points): 17 min on 16 vCPUs (AMD EPYC).", "Together these used 11 vCPU-hours."]}}